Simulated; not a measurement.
{"formula": "MnCr2S4", "space_group": "C2/m", "property": "electronic permittivity and Born charges", "method": {"name": "HSE06 perturbation theory, with the ions held, on the structure from r²SCAN, in its magnetic order", "program": "dft", "known_error": "In our tests of HSE06 on 15 magnetic insulators, beside four in which it gave no value or didn't finish, the electronic permittivity was typically 6% from the measured one, and no crystal's mean error was much over 10%, except in two compounds of Eu, whose values were 20 and 51% too high."}, "notes": ["The structure's stability wasn't tested in HSE06.", "The remaining notes are on the crystal's structure and ground state.", "A real form can lie above another if it is made at high pressure or temperature. DFT can also misrank two forms, as r²SCAN puts rutile above anatase, and hcp Co above bcc.", "r²SCAN can choose the wrong magnetic order, or give one to a crystal that really has none."], "caution": "Some of these results are doubtful; see the notes after them.", "structure": {"cell": {"a": 13.149, "b": 3.504, "c": 5.971, "beta": 117.55}, "sites": [["Mn", "2a", 0, 0, 0], ["Cr", "4i", 0.2571, 0, 0.2411], ["S", "4i", 0.1299, 0, 0.7982], ["S", "4i", 0.3597, 0, 0.6995]], "relaxed_in": "r²SCAN", "starting_structure": "a calculated one from the Materials Project"}, "values": {"electronic_permittivity": null, "refractive_index": null, "principal_refractive_indices": null, "birefringence": null, "reflectance_below_the_gap": null, "electronic_polarisability_Å3_per_formula_unit": null, "electronic_permittivity_tensor": null, "born_charges_e": null}, "ground_state": {"method": "r²SCAN", "program": "dft", "energy_above_hull_meV_per_atom": 32, "magnetic_order": "antiferromagnetic"}, "notes_on_the_results": {"notes": ["The numbers that follow are only as calculated, and are too unsure to count as results. The response to a field didn't converge with the k-points of our usual mesh, and a run on a finer one gave no result.", "Electronic permittivity ε∞, with the ions held: 8.88 along b, and from 7.09 to 8.46 in the plane of a and c, with a mean of 8.14. Well below the gap and above the vibrations, the mean gives a refractive index of 2.853, and the birefringence is 0.316.", "Born charges in e, as means over directions: Mn +2.74 (principal values +1.84, +2.58 and +3.79), Cr +2.32 (principal values +1.09, +2.83 and +3.05), S1 −1.52 (principal values −1.97, −1.66 and −0.94), S2 −2.16 (principal values −2.67, −2.14 and −1.68).", "Where the gap without exact exchange is narrow or closed, as it is here, HSE06's electronic permittivity can be far off.", "The remaining notes are on the crystal's structure and ground state.", "The crystal lies 32 meV per atom above another structure of this formula, a measured one (COD 9012044) in space group Fd-3m.", "Without a U, the gap in r²SCAN of a compound with moments on an open d shell can be several times too narrow."]}, "run_times": {"this_property": ["HSE06 single point (14 atoms, 36 k-points, spin-polarised): 29 s on 16 vCPUs (AMD EPYC).", "HSE06 DFPT permittivity and Born charges with their ground state (14 atoms, 36 k-points, spin-polarised): 30 min on 32 vCPUs (AMD EPYC).", "PBEsol+U single point (14 atoms, 48 k-points, spin-polarised): 11 s on 4 vCPUs (AMD EPYC).", "PBEsol+U single point (14 atoms, 216 k-points, spin-polarised): 14 s on 16 vCPUs (AMD EPYC).", "PBEsol+U single point with band energies, 3 runs (14 atoms, 216 k-points, spin-polarised): from 10 s (bands at 20 k-points) to 19 s (bands at 169 k-points) on 16 vCPUs (AMD EPYC), summing to 39 s.", "HSE06 DFPT permittivity and Born charges with their ground state, unfinished (14 atoms, 144 k-points, spin-polarised): 10 h on 32 vCPUs (AMD EPYC).", "Together these used 336 vCPU-hours."]}}